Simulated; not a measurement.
{"formula": "Pd8AuAl2", "space_group": "Immm", "property": "relaxed structure and formation energy", "method": {"name": "r²SCAN", "program": "dft", "known_error": "On alloys and other crystals with few anions or none in our tests, it missed measured formation enthalpies by 0.05 eV per atom and volumes by 1.5% on average. Its competing phases and elements may have used any of our builds. Put on one zero, their energies agreed within 0.13 meV per atom in nine of ten, but about one magnetic run in fifty ended in another state."}, "notes": ["A learned potential took the relaxation's first steps, and DFT finished it. No distortion of lower symmetry was looked for, except any that an order of spins or orbitals brings, so the crystal may be unstable against one.", "The values with spin–orbit coupling rest on a further run, with no atom moved. All the others leave it out.", "The hull is built from a list of measured and predicted phases of these elements, in the same method. Most of those were relaxed by a learned potential and then loosely by DFT, which in a few left the potential's cell as it was.", "In our tests the cohesive energies of 22 transition metals missed by 0.4 eV per atom on average, and a compound carries its elements' errors in proportion.", "The states at the Fermi level are averaged over about 0.1 eV.", "A label such as Pd1 counts that element's sites, in the structure's order.", "The formation energy is relative to fcc Pd (ferromagnetic in r²SCAN, unlike the real metal; the moments lower that metal by about 10 meV per Pd atom), fcc Au and fcc Al."], "values": {"formation_energy_eV_per_atom": -0.471, "energy_above_hull_meV_per_atom": 31, "cohesive_energy_eV_per_atom": 4.42, "band_gap_eV": 0.0, "states_at_fermi_level_per_eV_per_atom": 0.38, "unenhanced_sommerfeld_coefficient_mJ_per_K2_per_mol_of_atoms": 0.89, "density_g_per_cm3": 10.92, "volume_Å3_per_atom": 15.23, "magnetic_order": "none", "formation_energy_with_spin_orbit_eV_per_atom": -0.471, "band_gap_with_spin_orbit_eV": 0.0, "states_at_fermi_level_with_spin_orbit_per_eV_per_atom": 0.38, "dimensions_of_bonding": 3, "is_polar": false, "nearest_neighbours_Å": {"Pd–Al": 2.55, "Pd–Pd": 2.67, "Pd–Au": 2.74}, "neighbours": {"Pd1": "7 Pd (1 at 2.67 and 6 at 2.80 Å), 2 Al at 2.69 Å and 2 Au at 2.92 Å", "Pd2": "8 Pd (2 at 2.69, 2 at 2.80 and 4 at 2.81 Å), 2 Al at 2.73 Å and 2 Au at 2.74 Å [cuboctahedron]", "Pd3": "3 Al (2 at 2.55 and 1 at 2.62 Å), 8 Pd at 2.69 to 3.00 Å and 1 Au at 2.74 Å", "Au": "12 Pd (8 at 2.74 and 4 at 2.92 Å) [cuboctahedron]", "Al": "10 Pd at 2.55 to 2.73 Å"}, "shortest_distances_of_other_pairs_Å": {"Au–Al": 3.67}, "lowest_mixture_of_other_formulas": [{"formula": "Pd13Al5", "space_group": "C2/m", "share_of_atoms": 0.409, "formation_energy_eV_per_atom": -0.714, "structure_is_by_analogy": true}, {"formula": "Pd5Al", "space_group": "Pnma", "share_of_atoms": 0.409, "formation_energy_eV_per_atom": -0.463, "structure_is_from": "the Materials Project"}, {"formula": "PdAu", "space_group": "I4_1/amd", "share_of_atoms": 0.182, "formation_energy_eV_per_atom": -0.111, "structure_is_from": "our own calculations"}], "energy_above_that_mixture_meV_per_atom": 31}, "structure": {"cell": {"a": 4.043, "b": 6.89, "c": 12.027}, "sites": [["Pd", "4g", 0, 0.3065, 0], ["Pd", "4i", 0, 0, 0.1534], ["Pd", "8l", 0, 0.2167, 0.3399], ["Au", "2b", 0, 0.5, 0.5], ["Al", "4j", 0.5, 0, 0.3054]], "relaxed_in": "r²SCAN", "before_relaxation": {"source": "a calculated one from the Alexandria database", "space_group": "Immm", "cell": {"a": 4.077, "b": 6.974, "c": 12.134}, "sites": [["Pd", "4g", 0, 0.3069, 0], ["Pd", "4i", 0, 0, 0.1534], ["Pd", "8l", 0, 0.2164, 0.3397], ["Au", "2b", 0, 0.5, 0.5], ["Al", "4j", 0.5, 0, 0.305]]}}, "notes_on_the_results": {"notes": ["Another structure of this formula, one from Alexandria in space group C2/m, lies 31 meV per atom below the crystal. That structure has a formation energy of −0.502 eV per atom and 14.9 Å³ per atom, and is listed with 11 atoms in its primitive cell. On its own mesh of k-points, that structure's gap is zero in r²SCAN.", "No lower state came from starting with parallel spins."]}, "run_times": {"relaxation_and_ground_state": ["The learned potential PET-MAD, first guess at the structure, which DFT may not use (11 atoms): 18 s on 4 vCPUs (Intel Xeon).", "r²SCAN single point, 5 runs (11 atoms): from 14 s (192 k-points, light settings) to 34 s (480 k-points) on 4 vCPUs (Intel Xeon), summing to 1.9 min.", "r²SCAN relaxation, 2 runs (11 atoms): 9 s (243 k-points, 5 steps) and 14 s (480 k-points, 4 steps) on 16 vCPUs (Intel Xeon).", "r²SCAN single point with band energies (11 atoms, 300 k-points, bands at 233 k-points): 10 s on 16 vCPUs (Intel Xeon).", "r²SCAN single point with density of states (11 atoms, 135 k-points, 1,080-point k-mesh for the density of states): 8 s on 16 vCPUs (Intel Xeon).", "r²SCAN+SOC single point with density of states (11 atoms, 135 k-points, 1,080-point k-mesh for the density of states): 34 s on 16 vCPUs (Intel Xeon).", "Together these used 29 vCPU-minutes."]}}